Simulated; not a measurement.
{"formula": "Pd4AuSb", "space_group": "C2/m", "property": "plasma frequency and Fermi velocity", "method": {"name": "r²SCAN", "program": "The DFT code and BoltzTraP2 26.3.1", "known_error": "In our tests on 28 metals, its plasma frequencies missed the measured ones by 13% in the median and were mostly too high, most of all in the magnets Fe and FeSn, at 1.7 and 2.6 times the measured."}, "notes": ["BoltzTraP2 interpolated the bands from 597 irreducible k-points. The sums over the Fermi surface are at 300 K, without spin–orbit coupling. The plasma frequency is Drude's, unscreened. All electrons are taken to have one mean free path λ, which isn't calculated. Correlations that make electrons heavier are left out."], "structure": {"cell": {"a": 4.875, "b": 8.569, "c": 4.842, "beta": 105.47}, "sites": [["Pd", "4g", 0, 0.3353, 0], ["Pd", "4h", 0, 0.1652, 0.5], ["Au", "2a", 0, 0, 0], ["Sb", "2d", 0, 0.5, 0.5]], "relaxed_in": "r²SCAN", "starting_structure": "a calculated one from the Alexandria database"}, "values": {"plasma_frequency_eV": 4.95, "rms_fermi_velocity_1e5_m_per_s": 5.86, "resistivity_times_mean_free_path_1e-16_ohm_m2": 12.8, "lowest_plasma_frequency_eV": 4.46, "highest_plasma_frequency_eV": 5.28, "resistivity_times_mean_free_path_along_best_axis_1e-16_ohm_m2": 11.1, "resistivity_times_mean_free_path_along_worst_axis_1e-16_ohm_m2": 15.0}, "ground_state": {"method": "r²SCAN", "program": "dft", "energy_above_hull_meV_per_atom": 50, "magnetic_order": "none"}, "notes_on_the_results": {"notes": ["The plasma frequency is 5.28 eV at 6° from [10−1], 5.06 along b and 4.46 at 6° from [101], with a root mean square of 4.95. On their own k-mesh, these sums have 0.44 states per eV and atom at the Fermi level.", "The resistivity times λ is 11.1 × 10⁻¹⁶ Ω m² at 5° from [10−1], 12.9 along b and 15.0 at 4° from [101], with a harmonic mean of 12.8."]}, "run_times": {"this_property": ["r²SCAN single point with band energies, 3 runs (6 atoms, 8×8×8 k-mesh): from 11 s (bands at 222 k-points) to 11 s (bands at 320 k-points) on 16 vCPUs (AMD EPYC), summing to 33 s.", "BoltzTraP2, band interpolation and Boltzmann transport, 2 runs (6 atoms, 5 bands): 8 s (222 irreducible k-points) and 9 s (597 irreducible k-points) on 4 vCPUs (AMD EPYC).", "Together these used 9.9 vCPU-minutes."]}}